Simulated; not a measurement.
{"formula": "Tb7RhI12", "space_group": "R-3", "property": "band gap under pressure", "method": {"name": "r²SCAN+rVV10, from cells of slightly less and more volume with the shape and atoms relaxed, at 0 K", "program": "our DFT code", "known_error": "In our tests of r²SCAN on nine mostly stiff crystals without moments, the gap's dE/d ln V was on average 1.0 eV from the measured one and its dE/dP 7 meV per GPa, though a soft crystal's error per GPa can be many times that; none of those tests used our PAW files with 4f in the core."}, "notes": ["With 4f held in the core, the band edges are those of the other electrons, and the real crystal may have a 4f level between them.", "The slopes leave out spin–orbit coupling, which can change them.", "The remaining notes are on the crystal's structure and ground state.", "Tb is calculated as trivalent, with its 4f electrons held in the core, so their moment and levels are left out. Its PAW file is pslibrary's, regenerated with an added f projector that was set by agreement with VASP.", "The ground state's values with spin–orbit coupling are our DFT code's without it, plus the changes that VASP finds in r²SCAN, since our DFT code can't add it with our PAW files that hold 4f electrons in the core."], "caution": "Some of these results are doubtful; see the notes after them.", "structure": {"cell": {"a": 15.436, "c": 10.733}, "sites": [["Tb", "3a", 0, 0, 0], ["Tb", "18f", 0.0442, 0.16, 0.3591], ["Rh", "3b", 0, 0, 0.5], ["I", "18f", 0.016, 0.5876, 0.16], ["I", "18f", 0.0507, 0.1817, 0.8401]], "relaxed_in": "r²SCAN+rVV10", "starting_structure": "a calculated one from the Materials Project"}, "values": {"gap_slope_with_pressure_meV_per_GPa": -136, "gap_slope_with_log_volume_eV": 2.58, "least_direct_gap_slope_with_log_volume_eV": null, "hydrostatic_bulk_modulus_GPa": 19.0}, "ground_state": {"method": "r²SCAN+rVV10", "program": "our DFT code", "energy_above_hull_meV_per_atom": 0, "band_gap_eV": 0.13, "band_gap_with_spin_orbit_eV": 0.13, "magnetic_order_without_4f_moments": "none"}, "notes_on_the_results": {"notes": ["With 1% less and more volume (steps of 0.01 in ln V), and the shape and atoms relaxed, the pressure changes by +0.19 and −0.19 GPa, which is a bulk modulus of 19.0 GPa. Each 1% of volume changes a by 0.24% and c by 0.52%.", "The r²SCAN+rVV10 gap changes by −24 meV when squeezed and by +27 meV when stretched, so dE/d ln V is 2.58 eV and dE/dP is −135.8 meV per GPa.", "The least direct gap changes by −21 meV when squeezed and by +27 meV when stretched. Those make no single slope. The squeezed side alone gives a dE/d ln V of 2.09 eV and the stretched side 2.71, and neither counts as a result.", "The remaining notes are on the crystal's structure and ground state.", "The ground state's band edges weren't searched for again with spin–orbit coupling, so its gap with that may be too wide.", "In r²SCAN+rVV10, a gap as narrow as this crystal's is often half the real one, or less."]}, "run_times": {"this_property": ["Our DFT code, r²SCAN+rVV10 relaxation in a fixed cell, 7 runs (20 atoms, 4×4×4 k-mesh): from 20 s (1 step) to 69 s (5 steps) on 16 vCPUs (AMD EPYC), summing to 4.5 min.", "Our DFT code, r²SCAN+rVV10 single point with band energies, 3 runs (20 atoms, 28 k-points, bands at 46 k-points): 25 to 28 s each on 16 vCPUs (AMD EPYC), summing to 80 s.", "Together these used 94 vCPU-minutes."]}}